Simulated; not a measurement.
{"material": "amorphous SiO₂/largely crystalline HfO₂ with an oxide layer of 75% Ba and 25% Po", "family": "dipole layers between amorphous silica and largely crystalline hafnia", "design": {"dopant": "Ba", "codopant": "Po", "share": 25}, "added_cations_1e14_per_cm2": {"Ba": 5.44, "Po": 1.81}, "method": "Learned potentials made this structure. NEP89 quenched the two films, and PET-MAD relaxed them, and then, with every mass set to 25 u, melted the middle of the stack at 5000 K, held it at 3200 K for 4.5 ps, cooled it to 1400 K in 9 ps and then to 100 K, and relaxed it. r²SCAN at 500 eV (PAW, Γ point, dipole correction) then relaxed it for up to 12 steps, towards 0.12 eV/Å. Atoms tagged 0 stayed where the potentials put them, and those tagged 2 moved as one body. The undoped stacks' and crystalline oxides' values were calculated beforehand in the DFT code, with the same PAW files. A threshold shift is the vacuum step of a blank, which is the same stack with a layer of HfO₂, less this stack's.", "check_against_measurements": "This method missed its check: for six elements, differences between mean shifts were 0.32 V off, where 0.25 was allowed and predicting no change gives 0.44. That supports a large change's direction, and not its size. The other quantities are unchecked. No measured shift was compared for Ba. No measured shift was compared for Po.", "limits": "There is no silicon channel, gate metal or fixed charge, and the layer was put at the interface by hand. The potentials have no explicit long-range electrostatics. PET-MAD's energies favour large dipoles more than r²SCAN's do, so it probably exaggerates differences between layers. The slab's free faces can set its gap. The melt's height is fixed by an assumed volume for each oxide, which the added thickness mostly repeats.", "note": "This is one small glass. Its step scatters from glass to glass by 0.6 to 1.2 V, depending on the layer, so only the mean of many is a prediction. A state's shares are as the DFT code divides it among the atoms, and another division would give other shares.", "zero_of_the_shifts": "The blank only adds HfO₂ to HfO₂, which should shift nothing, yet its vacuum step lies 0.26 ± 0.05 V from that of the stack with no layer, for an unknown cause. So the zero of these shifts is unsure by about that much, and those from the blank were mostly more negative than the measured ones.", "threshold_shift_of_all_cells_V": {"mean": -1.208, "standard_error": 0.083, "cells": 128, "mean_from_the_stack_with_no_layer": -0.944}, "r2SCAN": {"vacuum_step_hafnia_less_silica_eV": -0.338, "slab_gap_eV": 3.961, "highest_filled_state_shares": {"O": 0.94, "Si": 0.0, "Hf": 0.04, "Ba": 0.01, "Po": 0.0}, "lowest_empty_state_shares": {"O": 0.5, "Si": 0.03, "Hf": 0.06, "Ba": 0.03, "Po": 0.38}, "threshold_shift_V": -1.302, "largest_force_left_eV_per_angstrom": 0.083, "dopants": {"Ba": {"effective_coordination_number": 5.15, "oxygen_bond_angstrom": 2.651, "share_of_its_oxygens_on_Si": 0.46, "share_of_its_oxygens_on_Hf": 0.5}, "Po": {"effective_coordination_number": 3.45, "oxygen_bond_angstrom": 2.063, "share_of_its_oxygens_on_Si": 0.25, "share_of_its_oxygens_on_Hf": 0.62}}, "Si_O_Si_bridges": 44, "oxygens_on_one_Si": 8, "O_O_bonds": 0}, "HSE06_on_that_structure": {"vacuum_step_hafnia_less_silica_eV": -0.442, "slab_gap_eV": 4.982}, "structure_from_the_learned_potentials": {"cell_angstrom": [10.5, 10.5, 30.0], "elements": "O O Si O Si O Si O O O O Si O Si O O Si O O O O O O Si O O O O Si O O O Si Si Si O O Si O O Si O Si O O Si Si O O Si O Si Si O Si Si O O O O O O O O O O O Si O O Si Si O O Hf Hf O O O Hf Hf O O O O Hf Hf O Hf O Hf Hf O O O O O O O Hf Hf O O O O O O O O O Hf Hf O O O Hf Hf O O Hf O Hf O O O O Hf O Hf Hf O Hf Hf O O O O O Hf O Hf O O O O Ba Ba O O O O Ba O Po O Ba O O Po Ba Ba O", "tags": "000011001110110101010000001100001000010110110011101011110100011001001010111221221112122122212111212211112111122112121222212221112221122212121221111111111111111111", "positions_angstrom": [[2.664, 7.051, 7.66], [5.564, 3.476, 8.131], [6.219, 0.589, 7.161], [2.446, 10.055, 9.071], [6.358, 4.247, 10.841], [5.833, 0.823, 10.542], [6.163, 3.412, 6.63], [1.375, 8.033, 5.627], [9.89, 0.77, 12.725], [9.301, 8.979, 11.696], [0.169, 6.905, 12.435], [8.824, 4.387, 7.448], [6.708, 5.802, 10.218], [0.404, 1.501, 13.815], [7.292, 1.156, 8.273], [9.819, 4.244, 12.382], [5.41, 6.345, 6.137], [4.016, 7.105, 10.008], [6.736, 7.254, 5.828], [0.259, 0.039, 10.216], [0.376, 8.959, 7.878], [8.032, 5.595, 8.128], [9.531, 3.603, 8.689], [0.558, 3.048, 8.711], [3.46, 4.846, 8.709], [6.916, 9.828, 6.426], [6.461, 4.227, 12.433], [7.264, 3.078, 10.156], [0.179, 8.973, 6.28], [4.008, 6.889, 5.443], [3.392, 2.081, 8.731], [5.607, 4.732, 5.813], [1.682, 6.258, 12.724], [7.649, 8.38, 6.618], [3.836, 6.4, 8.586], [9.908, 4.815, 6.308], [5.872, 1.86, 6.164], [9.592, 0.041, 11.324], [5.21, 6.528, 7.736], [0.876, 8.073, 10.192], [0.682, 3.72, 11.8], [7.77, 8.082, 8.229], [4.203, 7.548, 11.558], [8.977, 6.888, 10.31], [9.162, 8.438, 5.981], [3.307, 0.58, 8.109], [7.774, 6.681, 9.234], [1.278, 2.593, 12.903], [1.841, 5.85, 14.252], [0.934, 4.253, 6.202], [1.87, 4.91, 11.803], [4.21, 3.451, 8.995], [7.17, 1.489, 9.872], [6.544, 10.289, 12.976], [0.991, 9.426, 9.291], [5.291, 0.088, 11.899], [0.987, 2.714, 5.581], [4.792, 3.709, 10.519], [1.383, 4.032, 7.732], [1.86, 5.415, 5.569], [4.829, 0.07, 7.857], [0.925, 3.059, 10.29], [8.364, 0.772, 10.649], [2.594, 0.757, 6.654], [7.766, 3.491, 6.649], [1.386, 0.455, 14.51], [0.278, 0.039, 5.773], [2.464, 6.873, 6.04], [4.641, 9.126, 11.543], [0.528, 1.597, 7.962], [10.12, 7.689, 11.129], [1.073, 1.298, 6.432], [7.848, 6.04, 16.194], [0.133, 7.353, 20.919], [8.178, 4.654, 20.548], [2.495, 8.746, 24.136], [1.024, 8.749, 22.743], [4.184, 1.736, 19.051], [8.995, 8.757, 22.536], [2.497, 1.744, 24.136], [9.283, 8.728, 20.101], [10.249, 10.387, 20.972], [7.773, 10.347, 15.767], [1.349, 10.497, 24.557], [8.46, 8.484, 18.097], [2.496, 5.242, 24.134], [10.412, 3.495, 23.021], [9.278, 1.026, 18.323], [7.749, 5.248, 24.12], [3.794, 6.995, 24.506], [5.159, 6.997, 23.031], [2.816, 2.024, 20.492], [3.792, 10.495, 24.511], [7.833, 2.685, 20.215], [7.682, 7.462, 20.364], [0.565, 9.035, 18.988], [8.996, 1.747, 22.538], [5.739, 9.833, 18.389], [1.027, 5.245, 22.738], [5.156, 10.496, 23.033], [4.619, 5.115, 20.127], [5.713, 1.732, 15.187], [2.407, 0.128, 20.902], [3.286, 8.32, 19.389], [3.741, 8.75, 22.55], [3.53, 2.968, 16.429], [7.694, 10.244, 20.009], [5.329, 3.298, 20.915], [5.767, 7.425, 18.334], [6.271, 8.748, 22.737], [5.16, 3.496, 23.03], [7.711, 10.394, 17.821], [10.038, 3.622, 20.918], [6.273, 1.745, 22.744], [2.899, 4.014, 20.479], [10.414, 6.997, 23.019], [1.771, 8.899, 20.54], [9.046, 7.0, 24.489], [6.603, 10.494, 24.555], [7.748, 8.748, 24.122], [8.999, 5.248, 22.536], [6.042, 8.624, 20.19], [1.349, 3.497, 24.557], [9.044, 10.499, 24.499], [3.745, 1.743, 22.55], [1.075, 2.058, 19.479], [4.203, 8.566, 17.711], [3.68, 10.337, 16.722], [7.75, 1.745, 24.126], [10.411, 10.499, 23.023], [3.793, 3.492, 24.506], [4.711, 1.546, 17.035], [9.689, 1.692, 20.202], [6.273, 5.248, 22.736], [6.604, 3.5, 24.552], [1.351, 6.994, 24.552], [5.052, 6.952, 20.937], [9.044, 3.498, 24.492], [7.579, 6.537, 18.043], [3.745, 5.242, 22.55], [6.097, 1.581, 20.016], [1.027, 1.748, 22.741], [6.605, 6.998, 24.55], [6.551, 1.691, 17.989], [2.69, 7.467, 12.247], [1.067, 5.301, 19.445], [3.238, 9.38, 14.203], [1.357, 5.056, 16.888], [9.921, 2.153, 14.932], [5.309, 10.454, 20.958], [6.542, 5.068, 19.364], [1.017, 0.748, 17.154], [3.471, 7.464, 16.248], [3.238, 5.278, 16.363], [4.17, 0.912, 12.657], [10.016, 4.744, 15.162], [3.753, 5.425, 18.348], [5.144, 6.759, 12.546], [7.451, 1.17, 14.305], [7.411, 6.424, 13.238], [3.988, 3.293, 13.236], [9.047, 5.434, 18.996]]}, "structure_after_r2SCAN": {"cell_angstrom": [10.5, 10.5, 30.0], "elements": "O O Si O Si O Si O O O O Si O Si O O Si O O O O O O Si O O O O Si O O O Si Si Si O O Si O O Si O Si O O Si Si O O Si O Si Si O Si Si O O O O O O O O O O O Si O O Si Si O O Hf Hf O O O Hf Hf O O O O Hf Hf O Hf O Hf Hf O O O O O O O Hf Hf O O O O O O O O O Hf Hf O O O Hf Hf O O Hf O Hf O O O O Hf O Hf Hf O Hf Hf O O O O O Hf O Hf O O O O Ba Ba O O O O Ba O Po O Ba O O Po Ba Ba O", "tags": "000011001110110101010000001100001000010110110011101011110100011001001010111221221112122122212111212211112111122112121222212221112221122212121221111111111111111111", "positions_angstrom": [[2.664, 7.051, 7.66], [5.564, 3.476, 8.131], [6.219, 0.589, 7.161], [2.446, 10.055, 9.071], [6.371, 4.296, 10.817], [5.769, 0.946, 10.429], [6.163, 3.412, 6.63], [1.375, 8.033, 5.627], [9.973, 0.966, 12.596], [9.307, 9.102, 11.712], [0.181, 7.071, 12.477], [8.824, 4.387, 7.448], [6.694, 5.845, 10.192], [0.301, 1.894, 13.69], [7.292, 1.156, 8.273], [9.737, 4.498, 12.081], [5.41, 6.345, 6.137], [4.024, 7.177, 9.965], [6.736, 7.254, 5.828], [0.222, 0.094, 10.139], [0.376, 8.959, 7.878], [8.032, 5.595, 8.128], [9.531, 3.603, 8.689], [0.558, 3.048, 8.711], [3.46, 4.846, 8.709], [6.916, 9.828, 6.426], [6.509, 4.25, 12.402], [7.28, 3.146, 10.104], [0.179, 8.973, 6.28], [4.008, 6.889, 5.443], [3.392, 2.081, 8.731], [5.607, 4.732, 5.813], [1.719, 6.421, 12.563], [7.649, 8.38, 6.618], [3.836, 6.4, 8.586], [9.908, 4.815, 6.308], [5.872, 1.86, 6.164], [9.591, 0.149, 11.277], [5.21, 6.528, 7.736], [0.839, 8.124, 10.195], [0.638, 3.962, 11.634], [7.77, 8.082, 8.229], [4.219, 7.667, 11.505], [8.929, 6.986, 10.344], [9.162, 8.438, 5.981], [3.307, 0.58, 8.109], [7.772, 6.698, 9.229], [1.232, 2.947, 12.82], [2.027, 5.876, 14.02], [0.934, 4.253, 6.202], [1.796, 5.168, 11.52], [4.21, 3.451, 8.995], [7.149, 1.56, 9.839], [6.508, 10.593, 12.865], [0.978, 9.455, 9.278], [5.25, 0.247, 11.817], [0.987, 2.714, 5.581], [4.809, 3.752, 10.503], [1.383, 4.032, 7.732], [1.86, 5.415, 5.569], [4.829, 0.07, 7.857], [0.965, 3.089, 10.257], [8.318, 0.843, 10.655], [2.594, 0.757, 6.654], [7.766, 3.491, 6.649], [1.273, 0.965, 14.528], [0.278, 0.039, 5.773], [2.464, 6.873, 6.04], [4.689, 9.233, 11.485], [0.528, 1.597, 7.962], [10.082, 7.787, 11.146], [1.073, 1.298, 6.432], [8.064, 6.672, 15.806], [0.429, 8.199, 20.495], [8.5, 5.522, 20.108], [2.804, 9.613, 23.68], [1.334, 9.616, 22.286], [4.466, 2.533, 18.639], [9.304, 9.624, 22.079], [2.806, 2.611, 23.679], [9.583, 9.566, 19.663], [10.504, 11.257, 20.506], [7.904, 11.001, 15.347], [1.658, 11.364, 24.1], [8.791, 9.289, 17.643], [2.805, 6.109, 23.677], [10.722, 4.362, 22.564], [9.581, 1.835, 17.908], [8.059, 6.114, 23.664], [4.103, 7.862, 24.049], [5.468, 7.863, 22.574], [3.121, 2.876, 20.088], [4.102, 11.362, 24.055], [8.142, 3.547, 19.745], [7.976, 8.298, 19.892], [0.905, 9.791, 18.589], [9.305, 2.613, 22.082], [5.974, 10.649, 17.798], [1.337, 6.112, 22.281], [5.466, 11.363, 22.576], [4.94, 5.962, 19.72], [5.905, 2.408, 14.809], [2.663, 0.956, 20.406], [3.639, 9.166, 18.94], [4.051, 9.617, 22.094], [3.755, 3.55, 16.058], [7.929, 11.02, 19.518], [5.651, 4.149, 20.463], [6.094, 8.239, 17.867], [6.58, 9.614, 22.28], [5.469, 4.362, 22.573], [8.018, 11.201, 17.356], [10.333, 4.504, 20.481], [6.582, 2.611, 22.287], [3.223, 4.848, 20.07], [10.724, 7.863, 22.562], [2.13, 9.688, 20.143], [9.355, 7.866, 24.032], [6.912, 11.361, 24.098], [8.057, 9.614, 23.665], [9.308, 6.115, 22.079], [6.311, 9.483, 19.693], [1.658, 4.363, 24.1], [9.354, 11.366, 24.042], [4.054, 2.61, 22.093], [1.369, 2.945, 19.1], [4.482, 9.226, 17.205], [3.898, 10.95, 16.231], [8.06, 2.612, 23.67], [10.72, 11.366, 22.567], [4.102, 4.359, 24.049], [4.992, 2.12, 16.659], [9.986, 2.568, 19.767], [6.582, 6.114, 22.279], [6.913, 4.367, 24.095], [1.661, 7.86, 24.095], [5.356, 7.816, 20.488], [9.353, 4.365, 24.035], [7.892, 7.351, 17.623], [4.054, 6.109, 22.093], [6.41, 2.441, 19.574], [1.336, 2.614, 22.284], [6.914, 7.865, 24.093], [6.845, 2.476, 17.56], [2.683, 7.669, 12.136], [1.396, 6.17, 19.114], [2.937, 9.757, 13.924], [1.643, 5.663, 16.647], [9.683, 2.647, 14.58], [5.604, 11.309, 20.49], [6.862, 5.926, 18.945], [1.45, 1.365, 17.045], [3.644, 8.047, 15.829], [3.483, 5.847, 16.032], [4.073, 1.077, 12.487], [10.156, 5.142, 15.19], [4.078, 6.246, 17.954], [5.104, 6.793, 12.467], [7.502, 1.703, 13.831], [7.434, 6.539, 13.149], [3.954, 3.531, 13.173], [9.379, 6.256, 18.53]]}, "run_times": ["melt and quench of 2 cells with the learned potential PET-MAD, 64 runs (162 atoms): 1,970 to 12,846 s each on 4 vCPUs (AMD EPYC, Intel Xeon).", "r²SCAN relaxation, 128 runs (162 atoms): 371 to 2,532 s each on 16 vCPUs (AMD EPYC, Intel Xeon).", "HSE06 single point, 4 runs (162 atoms): 584 to 1,464 s each on 16 vCPUs (AMD EPYC, Intel Xeon)."]}